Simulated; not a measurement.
{"formula": "Eu(CO3)F", "space_group": "C2", "property": "refractive index and optical absorption", "method": {"name": "r²SCAN by independent particles, moved to HSE06's gap, without excitons, local fields, phonons or spin–orbit coupling", "program": "dft", "known_error": "We have no test on magnets, and in our tests on 54 other crystals with direct gaps over 1.2 eV, it missed the refractive index measured below the gap by 3% on average."}, "notes": ["Spin–orbit coupling, which is left out, splits a partly filled f shell, and may change the gap and this spectrum markedly.", "The onsets share the error of HSE06's gap. We have no test on trivalent europium, whose empty 4f level may set the gap, and in our tests on three chalcogenides of divalent europium, whose gaps start from 4f levels, HSE06 was 1 to 1.5 eV narrower than the measured gap.", "The remaining notes are on the crystal's structure and ground state.", "r²SCAN puts Eu's filled 4f levels too high, which narrows the gap of a compound of divalent Eu or closes it, and its volume can be 5% too small. It also binds trivalent Eu too weakly, by about 0.6 eV for each Eu atom beyond its usual error, in our test against measurement.", "Beside the open 4f shell of trivalent Ce, Eu or Yb, the gap in r²SCAN usually opens at the 4f levels, and was 4 to 8 times too narrow in our tests on five oxides.", "r²SCAN can choose the wrong magnetic order, or give one to a crystal that really has none."], "caution": "Some of these results are doubtful; see the notes after them.", "structure": {"cell": {"a": 15.547, "b": 7.04, "c": 9.681, "beta": 128.35}, "sites": [["Eu", "4c", 0.0001, 0, 0.2515], ["Eu", "4c", 0.1635, 0.5082, 0.4276], ["Eu", "4c", 0.1639, 0.5082, 0.9293], ["C", "2a", 0, 0.2711, 0], ["C", "2b", 0, 0.2651, 0.5], ["C", "4c", 0.1999, 0.8725, 0.6997], ["C", "4c", 0.2007, 0.8713, 0.2007], ["O", "2a", 0, 0.0878, 0], ["O", "2b", 0, 0.0819, 0.5], ["O", "4c", 0.0027, 0.3502, 0.3868], ["O", "4c", 0.0026, 0.3573, 0.8869], ["O", "4c", 0.1488, 0.8189, 0.5414], ["O", "4c", 0.1498, 0.8182, 0.0423], ["O", "4c", 0.1655, 0.8391, 0.2879], ["O", "4c", 0.1649, 0.8411, 0.7875], ["O", "4c", 0.2079, 0.4621, 0.72], ["O", "4c", 0.2087, 0.4629, 0.2214], ["F", "4c", 0.0004, 0.6706, 0.7488], ["F", "4c", 0.167, 0.1719, 0.4159], ["F", "4c", 0.1668, 0.1721, 0.9182]], "relaxed_in": "r²SCAN", "starting_structure": "a guess, made by putting other elements into another crystal's structure, and relaxing or resizing it with learned potentials"}, "values": {"refractive_index_at_long_wavelengths": 2.03, "electronic_permittivity": 4.11, "refractive_index_at_589_nm": 2.46, "refractive_index_at_589_nm_by_polarisation": {"at 26° from a": 2.05, "along b": 2.15, "at 13° from c": 3.05}, "birefringence_at_long_wavelengths": 0.489, "birefringence_at_589_nm": 0.998, "abbe_number": null, "onset_of_direct_absorption_at_1_per_μm_eV": 2.25, "onset_above_band_gap_eV": 0.0, "onset_of_direct_absorption_at_10_per_μm_eV": 2.43, "direct_absorption_at_589_nm_per_μm": 0, "efficiency_of_an_ideal_solar_cell_0.5_μm_thick_by_direct_absorption_percent": 16.8}, "ground_state": {"method": "r²SCAN", "program": "dft", "energy_above_hull_meV_per_atom": 0, "magnetic_order": "ferromagnetic", "kind_of_order_is_decided_in_this_method": false}, "notes_on_the_results": {"notes": ["Every transition is moved up by 2.08 eV, which makes the least direct gap 2.25 eV, as in HSE06. That is also its band gap. The calculated cell is nearly 2 copies of a smaller one, whose bands it folds together, so the least direct gap here may be an indirect gap of that smaller cell.", "The transition across r²SCAN's least direct gap, at Γ in this cell's folded zone, is forbidden or nearly so: its Kane energy 2|p|²/m is under 0.01 eV. No transition at that point up to 3.0 eV higher has a mean Kane energy of 1 eV.", "The polarisations' onsets lie close together: their spread, from where one reaches 1 per μm to where all do, is 0.01 eV.", "Up to 9 eV, the mean ε₂, smoothed by 0.1 eV, has peaks of 8.4 at 2.7 eV, 0.60 at 4.4 eV, 0.21 at 6.8 eV and 1.2 at 8.5 eV.", "The mean index rises by 0.0088 from 656 to 486 nm, for an Abbe number of 167.1, which doesn't count, since the crystal absorbs at or near those wavelengths.", "Sunlight (AM1.5G) offers 9.8 mA/cm² above the band gap of 2.25 eV, of which a film 500 nm thick on a mirror, with no reflection at its front, absorbs 9.4. With only the radiative loss of a perfect absorber with that gap, a film's efficiency would be 16.8%. That is as uncertain as the absorption near the edge.", "The shift exceeds the gap that it corrects, so the strength of the absorption near the edge is uncertain. Where that absorption is strong, the index is uncertain too, even at long wavelengths. In a magnet one shift for all transitions is crude, and those within an ion's own shell, which colour many such crystals, are missing. Local fields, which are strong in a molecule or a molecular ion, would lower the index most along its bonds, and can halve the birefringence, though they hardly changed a carbonate's. r²SCAN misplaces the f levels of Eu, so the transitions from or to them are unreliable.", "The remaining notes are on the crystal's structure and ground state.", "The crystal's relaxation began in space group P-62m with 18 atoms in the primitive cell, and didn't keep that symmetry.", "Its Eu has a moment of about 6 μB, which marks it as trivalent, or nearly so. The real trivalent ion has no moment in its ground state, since its orbital moment, which is left out here, cancels its spin. r²SCAN also puts its one empty majority-spin 4f level at or just above the Fermi level, which closes any real gap or makes it far too narrow."]}, "run_times": {"this_property": ["HSE06 single point with band energies (36 atoms, 3×3×3 k-mesh, bands at 6 k-points, spin-polarised): 4.7 min on 16 vCPUs (Intel Xeon).", "r²SCAN single point with independent-particle optics (36 atoms, 96 k-points, 48-point k-mesh for the optics, 324 bands, k·p interpolation between the k-points, spin-polarised): 2.7 min on 16 vCPUs (Intel Xeon).", "r²SCAN single point with independent-particle optics (36 atoms, 96 k-points, 1 k-point for the optics, 113 empty bands, spin-polarised): 12 min on 16 vCPUs (Intel Xeon).", "Together these used 5.2 vCPU-hours."]}}